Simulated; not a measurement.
{"formula": "ZnTe0.111Se0.889", "space_group": "F-43m", "property": "random alloy", "of": {"alloy": "ZnTe1-xSex", "x": 0.889}, "method": {"name": "r²SCAN+rVV10 on a special quasirandom cell of 90 atoms, at 0 K and without the entropy of mixing; the gap is HSE06's without spin–orbit coupling, self-consistent on one k-point, plus what a dense mesh adds in the end members, and with degenerate band edges averaged", "program": "The DFT code, and icet 4.0 for the arrangement", "known_error": "In our tests on 14 alloys of tetrahedral semiconductors, the gap (with spin–orbit coupling, where that was calculated) was on average 0.2 eV narrower than the measured one (mostly at low temperature); outside the nitrides the bowing was on average 0.1 eV off, and usually too small; and six alloys' interaction parameters lay on average 0.03 eV from those fitted to phase diagrams, usually above."}, "notes": ["The distances are means over each shared site's 4 nearest atoms.", "The formation energy is relative to hcp Zn, trigonal Se and trigonal Te.", "Our list of phases has no other structure of this formula, so none was compared."], "structure": {"cell": {"a": 5.69}, "sites": [["Zn", "4a", 0, 0, 0], [{"Te": 0.111, "Se": 0.889}, "4c", 0.25, 0.25, 0.25]], "relaxed_in": "r²SCAN+rVV10", "starting_structure": "one between the relaxed ZnTe and ZnSe, both begun in the structure of ZnTe, which is a measured one from the Crystallography Open Database"}, "values": {"band_gap_eV": 2.34, "band_gap_with_spin_orbit_eV": 2.19, "gap_type": "direct", "valence_top_at": "Γ", "conduction_bottom_at": "Γ", "bowing_at_this_x_eV": 1.29, "bowing_with_spin_orbit_eV": 1.4, "end_members_gaps_in_this_structure_eV": {"ZnTe": 2.32, "ZnSe": 2.48}, "mixing_energy_meV_per_atom": 8.0, "interaction_parameter_eV_per_shared_site": 0.161, "formation_energy_eV_per_atom": -0.788, "density_g_per_cm3": 5.4, "volume_Å3_per_atom": 23.03, "volume_above_vegards_law_percent": 0.0, "mean_nearest_neighbour_distances_Å": {"Zn–Te": 2.59, "Zn–Se": 2.45}}, "ground_state": {"method": "r²SCAN+rVV10", "program": "dft", "energy_above_hull_meV_per_atom": 8}, "notes_on_the_results": {"notes": ["The gap with spin–orbit coupling is HSE06's, less the 0.15 eV that the coupling takes from r²SCAN+rVV10's gap in this cell.", "The structure is the supercell's average, in ZnTe's symmetry, and the atoms lie up to 0.20 Å from its sites. A learned potential took the relaxation's first steps, and DFT finished it."]}, "run_times": {"this_property": ["r²SCAN+rVV10 single point, 7 runs (2 atoms): from 2 s (5×5×5 k-mesh) to 12 s (360 k-points) on 4 vCPUs, summing to 46 s.", "r²SCAN+rVV10 relaxation, 2 runs (2 atoms, 6×6×6 k-mesh, 4 steps): 5 to 7 s each on 4 vCPUs.", "r²SCAN+rVV10 relaxation (90 atoms, 2×2×2 k-mesh, 3 steps): 14 min on 16 vCPUs (AMD EPYC).", "r²SCAN+rVV10 single point with band energies, 6 runs (2 atoms): from 2 s (6×6×6 k-mesh, bands at 2 k-points) to 7 s (6×6×6 k-mesh, bands at 45 k-points) on 4 vCPUs, summing to 27 s.", "r²SCAN+rVV10 single point with band energies (90 atoms, 1 k-point, bands at 5 k-points): 5.9 min on 16 vCPUs (AMD EPYC).", "r²SCAN+rVV10+SOC single point with band energies, 4 runs (2 atoms): from 5 s (5×5×5 k-mesh, bands at 8 k-points) to 10 s (5×5×5 k-mesh, with a search for the band edges) on 4 vCPUs, summing to 32 s.", "r²SCAN+rVV10+SOC single point with band energies (90 atoms, 1 k-point, bands at 1 k-point): 74 min on 16 vCPUs (Intel Xeon).", "The learned potential PET-MAD, first guess at the structure, which DFT may not use (2 atoms): 9 s on 4 vCPUs (AMD EPYC).", "The learned potential PET-MAD, relaxations of the shaken end members, with the choice of their supercell (90 atoms): 40 s on 4 vCPUs (Intel Xeon).", "HSE06 single point with band energies, 4 runs (2 atoms, bands at 5 k-points): from 9 s (6×6×6 k-mesh) to 19 s (45 k-points) on 16 vCPUs, summing to 58 s.", "icet and the learned potential PET-MAD, search for a special quasirandom structure, and its relaxation to start DFT from (90 atoms): 47 s on 4 vCPUs (AMD EPYC).", "HSE06 single point with unfolded bands (90 atoms, 1 k-point, bands at 2 k-points): 23 min on 32 vCPUs (AMD EPYC).", "Together these used 38 vCPU-hours.", "Of these, the runs added for a random alloy's supercell used 38 vCPU-hours.", "Its runs, timed or not, include those on its pure end members."]}}